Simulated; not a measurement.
{"step": "cyclo[CH2CH2CH2CHCH]* → cyclo[CH2CH2CHCHCH]* + H*", "face": "TiSi(210)", "about": "Part of a network of reactions for the thermal atomic layer deposition of TiSi on itself. The slab was cut from the crystal at rev-vdW-DF2's lattice (a = 6.520, b = 3.632, c = 4.994 Å), and is 8.2 Å thick, with its lowest 56% of atoms held and Si outermost. In rev-vdW-DF2 it had the lowest surface energy of 38 endings of 9 low-index faces that aren't polar, each in its smallest cell, at chemical potentials midway between those of the film's equilibria with its two neighbouring solids. In rev-vdW-DF2's tests of this slab with Cl, CO and an adatom, a finer k-mesh than the energies' moved an energy of adsorption by up to 0.005 eV (0.3%), a wider cell (where the site was the same) by 0.006 eV (0.4%), and more held layers by 0.03 eV (1.6%), where the percentages are of those energies' mean size.", "method": "Plane-wave PAW DFT in our DFT code. rev-vdW-DF2 made the structures and vibrations, from starts that learned potentials proposed, and r²SCAN+rVV10, optB88-vdW and RPBE are single points on those structures. optB88-vdW is close kin to rev-vdW-DF2, so their agreement shows little, and RPBE has no dispersion, so it binds large fragments too weakly. A star marks what is adsorbed. Each fragment is alone in its cell on a clean face, where a film that grows is crowded and rough. Energies are electronic, with no zero-point energy unless they say so. The slab is Ti32Si32, with its lowest 36 atoms held, in a cell of 0.97 nm² by 25 Å, with a dipole correction. Its k-mesh is 2×2 shifted for structures and 3×3 shifted for energies, which are extrapolated from a Gaussian smearing of 0.2 eV. Each energy had a search for lower electronic states. rev-vdW-DF2's also tested for a magnet, and the other methods have spin only where it found one. Wavenumbers are with the slab held still, so by the reduced mass the stretch of a bond to one of its atoms is too low, by up to about half where that atom is much the lighter. Reactants and products are each at their lowest found, and apart, from runs that aren't among those timed here. Free molecules and solids were relaxed in rev-vdW-DF2 too, in cells and meshes of their own, and each method has one cutoff for them and the slab. Atoms count as bonded within 1.22 times the sum of their covalent radii plus 0.1 Å, and hollows of different stacking aren't told apart.", "search": "The learned potential PET-MAD began 18 scans and 40 guesses with the bonds half made, and refined the lowest, which it also tried at 24 other places. Another learned potential climbed from 32 copies of the lowest tops. DFT tried 2 of the lowest paths, and a lower one may exist. Moves between sites and conformers are taken to be faster than the step. One calculator jumped between all these structures, which is the likely cause of any warning on its trajectory's energy.", "known_errors": ["Against 15 barriers of small molecules on Ru, Rh, Ir and NiAl, derived from measurements (three are those of functionals that match molecular beams, one of them RPBE), the mean absolute error was 0.41 eV (46% of the mean size) in rev-vdW-DF2, 0.50 (55%) in r²SCAN+rVV10, 0.35 (39%) in optB88-vdW and 0.16 (18%) in RPBE. On average rev-vdW-DF2 put the 7 from the gas 0.56 eV (77%) too low, the 5 splittings on the surface 0.29 eV (31%) too low and the 3 recombinations 0.28 eV (22%) too high. In rev-vdW-DF2, 29 differences between them of over 0.2 eV (0.87 on average) were 58% off, and 86% had the right sign. So rev-vdW-DF2 missed our pass mark (0.2 eV and 25%, with differences under 50% off and 85% right in sign). RPBE met it. Trends between faces are barely tested. No measured case had a halogen, a precursor or a large ligand, or was on Mo or a silicide.", "A random 162 steps were searched again on PET-MAD alone, about three times as hard and from another seed. In rev-vdW-DF2 its top was over 0.1 eV lower (about 14% of a typical barrier) in 24, and that much higher in 11. Only 10 of the lower ones were converged saddles that lead to the products, and those were at most 0.5 eV lower.", "As a test of the program alone, VASP made r²SCAN+rVV10 single points on the same structures for 1099 steps of smaller fragments without spin. Its barriers differed from our DFT code's by a mean 0.004 eV (0.6% of their mean size), and by at most 0.03."], "outcome": "The top is a saddle that was converged on DFT's forces, with a negative curvature along its mode. DFT relaxations from its two sides gave the structures before and after it. Those could stop at 0.05 eV/Å, so either may be a shelf and no true minimum.", "top_above_the_reactants_eV": {"rev-vdW-DF2": 0.71, "r²SCAN+rVV10": 0.77, "optB88-vdW": 0.84, "RPBE": 1.08, "range": "0.37 eV, 44% of their mean size (0.13 eV without RPBE)"}, "top_above_the_free_molecule_eV": {"rev-vdW-DF2": -0.14, "r²SCAN+rVV10": -0.12, "optB88-vdW": -0.06, "RPBE": 1.14, "range": "1.28 eV, 351% of their mean size (0.08 eV without RPBE)", "signs": "differ, but only by RPBE's"}, "reaction_energy_eV": {"rev-vdW-DF2": 0.43, "r²SCAN+rVV10": 0.47, "optB88-vdW": 0.5, "RPBE": 0.7, "range": "0.27 eV, 51% of their mean size (0.07 eV without RPBE)", "signs": "agree"}, "rates": {"about": "By transition-state theory, at kT/h over the highest in free energy of the top and the two sides, with no tunnelling, diffusion or count of equivalent paths. Where two fragments meet, a constant is per site, and is to be multiplied by both coverages. The adsorbate's atoms vibrate harmonically on a rigid slab, with imaginary modes and those under 50 cm⁻¹ raised to that, which understates the entropy of what is loosely bound.", "°C": [200, 300, 400], "forward": {"rev-vdW-DF2_zero_point_change_to_the_top_eV": -0.18, "rev-vdW-DF2_prefactor_over_the_top_at_300_°C_per_s": "7.3e+11", "log10_rate_constant_per_s": {"rev-vdW-DF2": [6.1, 7.1, 7.9], "r²SCAN+rVV10": [5.4, 6.6, 7.4], "optB88-vdW": [4.7, 6.0, 6.9], "RPBE": [2.2, 3.9, 5.2], "range": [3.9, 3.2, 2.7], "range_without_RPBE": [1.4, 1.1, 1.0]}}, "backward": {"rev-vdW-DF2_zero_point_change_to_the_top_eV": -0.03, "rev-vdW-DF2_prefactor_over_the_top_at_300_°C_per_s": "3.5e+12", "log10_rate_constant_per_s": {"rev-vdW-DF2": [9.9, 10.4, 10.7], "r²SCAN+rVV10": [9.6, 10.2, 10.6], "optB88-vdW": [9.2, 9.8, 10.2], "RPBE": [8.9, 9.6, 10.1], "range": [1.0, 0.8, 0.6], "range_without_RPBE": [0.7, 0.6, 0.5]}}, "from_the_gas": {"about": "Of an ideal gas that is trapped at every collision, and then either leaves or takes this step, on 15 sites a nm².", "collisions_per_site_and_s_at_10_Pa": [9800.0, 8900.0, 8200.0], "log10_chance_per_collision": {"rev-vdW-DF2": [-2.4, -2.7, -3.0], "r²SCAN+rVV10": [-2.6, -2.9, -3.1], "optB88-vdW": [-3.2, -3.4, -3.5], "RPBE": [-16.0, -14.0, -12.5], "range": [13.6, 11.3, 9.5], "range_without_RPBE": [0.8, 0.7, 0.5]}}}, "in_rev-vdW-DF2": {"apart": {"cyclo[CH2CH2CH2CHCH]*": "no bond to the slab", "cyclo[CH2CH2CHCHCH]*": "C to 1 Ti; C to 1 Si", "H*": "H to 1 Si and 2 Ti"}, "along_the_path": {"before": {"eV_against_the_top_on_the_structures_mesh": -0.47, "parting_C5–H6_Å": 1.1, "bonded": "C to 1 Si and 1 Ti; C to 1 Ti"}, "top": {"eV_against_the_top_on_the_structures_mesh": 0.0, "parting_C5–H6_Å": 1.7, "bonded": "C to 1 Si and 1 Ti; C to 1 Ti (×2); H to 1 Ti"}, "after": {"eV_against_the_top_on_the_structures_mesh": -0.2, "parting_C5–H6_Å": 2.45, "bonded": "C to 1 Si; C to 1 Ti; H to 2 Ti"}}, "at_the_top": {"bonds_to_the_slab_Å": {"C1–Si(s)": [2.12], "C1–Ti(s)": [2.65], "C3–Ti(s)": [2.25], "C5–Ti(s)": [2.51], "H6–Ti(s)": [1.85]}, "own_bonds_Å": {"C1–C3": 1.48, "C3–C5": 1.41, "C5–C8": 1.51, "C1–C11": 1.55, "C8–C11": 1.55}, "bader_charge_e": -0.87, "bader_charges_e": {"C1": -0.44, "C3": -0.21, "C5": -0.09, "C8": 0.04, "C11": 0.03}, "work_function_eV": {"clean": 4.59, "with_it": 3.78}, "d_band_centre_of_the_bonded_atoms_when_clean_eV": 0.99, "largest_move_of_a_slab_atom_Å": 0.22, "wavenumbers_cm-1": "744i 86 97 128 191 207 313 335 531 590 683 690 749 778 863 887 913 977 988 1013 1036 1070 1126 1186 1197 1226 1261 1305 1365 1404 1428 1437 2848 2921 2945 2957 2979 3074 3135", "structure_Å": "C1 0.00 0.00 1.87; H2 -0.74 0.66 2.35; C3 1.37 0.54 1.99; H4 1.59 1.59 2.14; C5 2.29 -0.52 2.15; H6 2.86 -1.04 0.65; H7 3.32 -0.33 2.47; C8 1.56 -1.75 2.66; H9 1.77 -1.85 3.73; H10 1.89 -2.69 2.18; C11 0.06 -1.45 2.42; H12 -0.40 -2.19 1.74; H13 -0.51 -1.52 3.36; Ti(s) 1.65 0.08 -0.20; Si(s) -1.05 0.04 0.03"}}, "notes": ["No barrier was sought between the gas and its adsorbed state."], "run_times": ["a search for a fragment's poses with the learned potential PET-MAD (77 atoms): 438 s on 16 vCPUs (AMD EPYC).", "a search for a step's saddles with the learned potential PET-MAD (77 atoms): 1,041 s on 16 vCPUs (AMD EPYC).", "rev-vdW-DF2 search for a saddle and its ends in our DFT code, with the learned potential PET-MAD choosing the steps (77 atoms): 352 s on 16 vCPUs (AMD EPYC).", "rev-vdW-DF2 relaxation of a slab in our DFT code (64 atoms): 52 s on 16 vCPUs (Intel Xeon).", "rev-vdW-DF2 single point on a slab in our DFT code, with a search for lower electronic states, 3 runs (64 to 77 atoms): 60 to 227 s each on 16 vCPUs (AMD EPYC, Intel Xeon).", "r²SCAN+rVV10 single point on a slab in our DFT code, with a search for lower electronic states, 2 runs (64 to 77 atoms): 88 to 346 s each on 16 vCPUs (AMD EPYC, Intel Xeon).", "optB88-vdW single point on a slab in our DFT code, with a search for lower electronic states, 2 runs (64 to 77 atoms): 24 to 72 s each on 16 vCPUs (AMD EPYC, Intel Xeon).", "RPBE single point on a slab in our DFT code, with a search for lower electronic states, 2 runs (64 to 77 atoms): 32 s each on 16 vCPUs (AMD EPYC, Intel Xeon).", "searches for saddles and their ends with a learned potential, and not DFT (77 atoms): 15 s on one shared H100.", "rev-vdW-DF2 force constants of an adsorbate by finite differences in our DFT code, 3 runs (77 atoms): 229 to 342 s each on 16 vCPUs (AMD EPYC)."]}